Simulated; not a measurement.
{"formula": "Ni3PtSi4", "space_group": "Pm", "property": "surface energy and work function", "of": {"face": "(1 0 0)", "terminations": ["Si, with 2 Ni at 0.91 Å beneath it as cut", "Si, with NiPt at 0.99 Å, Si at 1.97 Å and Si at 2.74 Å beneath it as cut"]}, "method": {"name": "r²SCAN on a slab", "program": "dft", "known_error": "In our r²SCAN tests, work functions were 0.2 eV too low on average and up to 0.7 (37 faces of 16 crystals), and five elements' mean surface energies within 21% of measurement; compounds' are untested."}, "notes": ["The slab has no spin, so any moment that Ni would take up at the face is left out.", "The surface stress is rough: in our test on one face of a metal, it went from 0.8 to 1.9 N/m with the mesh and the thickness.", "The cut breaks 25.6 Ni–Si (2.24 to 2.47 Å), 5.1 Ni–Ni (2.72 Å), 5.1 Ni–Pt (2.71 Å) and 5.1 Pt–Si (2.37 Å) bonds per nm², for the two new faces together.", "The slab's two sides differ, so its energy and stress are their means, and any pair of numbers is in the order of the terminations.", "The slab is bare and stoichiometric. A learned potential (PET-OMat) chose its cut and starting positions, from which r²SCAN relaxed it, with its middle held. A reconstruction may have been missed, and no other thickness was tried.", "The values leave out spin–orbit coupling."], "values": {"mean_surface_energy_J_per_m2": 2.16, "work_function_eV": [4.95, 5.0], "mean_tensile_surface_stress_averaged_over_directions_N_per_m": 2.3, "outer_atoms_move_out_from_slab_middle_A": [{"Si": -0.1}, {"Si": -0.12}]}, "structure": {"cell": {"a": 5.222, "b": 3.413, "c": 5.712, "beta": 90.22}, "sites": [["Ni", "1a", 0, 0, 0], ["Ni", "1a", 0.4937, 0, 0.8878], ["Ni", "1b", 0.5074, 0.5, 0.5102], ["Pt", "1b", 0.007, 0.5, 0.3851], ["Si", "1a", 0.3389, 0, 0.2704], ["Si", "1a", 0.8146, 0, 0.6292], ["Si", "1b", 0.1911, 0.5, 0.7905], ["Si", "1b", 0.6756, 0.5, 0.1011]], "relaxed_in": "r²SCAN", "starting_structure": "a guess, made by putting other elements into another crystal's structure, and relaxing or resizing it with learned potentials", "slab": {"atoms": 24, "thickness_A": 15.7, "surface_cell": {"a": 3.41, "b": 5.71, "gamma": 90.0}}}, "ground_state": {"method": "r²SCAN", "program": "dft", "energy_above_hull_meV_per_atom": 8, "magnetic_order": "none"}, "notes_on_the_results": {"notes": ["Another cut of this face gives 2.16 J/m², as the mean of its two sides."]}, "run_times": {"this_property": ["The learned potential PET-OMat, first guess at the structure, which DFT may not use (8 atoms): 10 s on 4 vCPUs (AMD EPYC).", "The learned potential PET-OMat, screening and relaxations of candidate slabs, 3 runs (at most 112 atoms): from 46 s (1 face) to 3.9 min (15 faces) on 16 vCPUs (AMD EPYC), summing to 5.7 min.", "r²SCAN relaxation in a fixed cell, 5 runs (cell with vacuum): from 40 s (24 atoms, 77 k-points, 5 steps) to 2.3 min (48 atoms, 42 k-points, 8 steps) on 16 vCPUs (AMD EPYC), summing to 7.0 min.", "r²SCAN single point, 8 runs: from 27 s (8 atoms, 2,080 k-points) to 3.4 min (48 atoms, 88 k-points, cell with vacuum) on 16 vCPUs (AMD EPYC), summing to 11 min.", "Together these used 6.3 vCPU-hours.", "These runs were for 5 cuts of its faces together."]}}